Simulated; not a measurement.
{"formula": "Ca2Ni2Ge", "space_group": "C2/c", "property": "orbital make-up of the electronic states", "method": {"name": "r²SCAN, with Löwdin's projections of the states", "program": "our DFT code", "known_error": "In our tests on 61 crystals, our DFT code and VASP agreed within 0.05 eV on a centre and 1 point on a share nine times in ten, but another choice of orbitals often changes a share by 10 to 60% of itself, and typically moves a centre by 0.1 eV, or by 0.3 for an early metal's d and 0.7 for a metal's p."}, "notes": ["Our DFT code projects the states on free atoms' orbitals, made orthogonal by Löwdin's method, and our own script averages over energy, so counts and shares are approximate.", "A shell's centre is the mean energy of the middle 80% of its filled states, over all its element's atoms, and its marks are the means around their 10% and 90% points. Its count includes its share of the bonds, so a formally empty shell has one too.", "Energies are from the Fermi level, and states are counted down to −12 eV, or −17 for Ge 4s and Ge 4p. A shell may have gaps between its marks, so its centre is a mean and needn't be a level. Weight in a distant band can pull a mark far out, and the centre too.", "Densities of states are of both spins, and are converged to about 5%, except beside narrow peaks and in dips. Those at the Fermi level are averaged over about 0.1 eV, so beside a steep edge they take in its tail.", "The rest of the states lies in shells that aren't named, such as most elements' outer s, or in no orbital, as between the atoms. Most metals' empty p shells aren't projected on, so their neighbours' counts and shares take in part of that weight.", "The empty d shell of Ca is projected on for the shares, and not for the counts.", "The d shell of Ca is wide enough to take in part of the neighbours' states, so its weight at the Fermi level can be too high."], "caution": "The crystal's structure or ground state is in some doubt; see the notes after the results.", "values": {"filled_shells": {"Ni 3d": {"electrons_per_atom": 9.0, "centre_eV": -1.72, "lower_mark_eV": -2.7, "upper_mark_eV": -1.0}, "Ge 4s": {"electrons_per_atom": 1.6, "centre_eV": -8.92, "lower_mark_eV": -9.8, "upper_mark_eV": -3.8}, "Ge 4p": {"electrons_per_atom": 3.7, "centre_eV": -3.03, "lower_mark_eV": -4.8, "upper_mark_eV": -0.6}}, "states_at_the_fermi_level_per_eV_per_atom": 0.57, "mean_states_per_eV_per_atom_in_ranges_from_the_fermi_level": {"−1.5 to 0 eV": 0.96, "−0.3 to 0 eV": 0.5, "0 to 0.3 eV": 0.52, "0 to 1.5 eV": 0.51}, "shares_at_the_fermi_level_percent": {"Ni 3d": 37, "Ge 4p": 23, "Ca 3d": 23, "Ge 4s": 1, "the rest": 17}, "states_at_the_fermi_level_per_eV_per_atom_of_its_element": {"Ca 3d": 0.33, "Ni 3d": 0.52, "Ge 4s": 0.023, "Ge 4p": 0.65}}, "structure": {"cell": {"a": 9.118, "b": 5.519, "c": 7.652, "beta": 101.51}, "sites": [["Ca", "8f", 0.1523, 0.1251, 0.1519], ["Ni", "8f", 0.1243, 0.3689, 0.5028], ["Ge", "4e", 0, 0.6063, 0.25]], "relaxed_in": "r²SCAN", "starting_structure": "a calculated one, made by putting other elements into a structure from the Materials Project or the Crystallography Open Database and relaxing it with the learned potential PET-OMat"}, "ground_state": {"method": "r²SCAN", "program": "our DFT code", "energy_above_hull_meV_per_atom": 40, "magnetic_order": "none"}, "notes_on_the_results": {"notes": ["Within 1.5 eV of the Fermi level the density of states, per eV and atom and averaged over about 0.1 eV, is highest (3.23) at the lower end of that range. Within 1.5 eV of the Fermi level it is lowest (0.23) at −0.45 eV.", "The remaining notes are on the crystal's structure and ground state.", "Another structure of this formula, one built by analogy with a form of Ca₂Pd₂Ge, in space group Fdd2, lies 6 meV per atom below the crystal."]}, "run_times": {"this_property": ["Our DFT code, r²SCAN single point with density of states, 2 runs (10 atoms, 320 k-points, 1,764-point k-mesh for the density of states): 24 to 39 s each on 16 vCPUs (AMD EPYC).", "Of these, the runs added for the analysis of the shells (methods run: r²SCAN) used 6.4 vCPU-minutes.", "Of these, the runs added for the analysis of the Fermi level (methods run: r²SCAN) used 10 vCPU-minutes.", "A calculation may also rest on runs that weren't added for it."]}}